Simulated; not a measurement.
{"title": "A matched pair for the selective deposition of Ir: Ir(acac)₃, with SiMe₃(NMe₂) as the inhibitor, on Ru(0001) and on SiO₂", "precursor": "Ir(acac)₃ [tris(acetylacetonato)iridium]", "inhibitor": "SiMe₃(NMe₂) [(dimethylamino)trimethylsilane]", "co-reactant": "H₂ [hydrogen]", "series": ["Selective deposition: each precursor, after SiMe₃(NMe₂) [(dimethylamino)trimethylsilane], on two surfaces. The first is bare Ru(0001), and the second is amorphous SiO₂ with 4.1 OH per nm²"], "method": "Plane-wave PAW DFT, on periodic slabs. Learned potentials quenched any glass and proposed the poses and paths, and r²SCAN+rVV10 refined the lowest, so it gives the structures, bond lengths and charges. The other functionals' energies are single points on those structures, with hybrids only where the slab has a gap. A lower pose or path may exist, and only a few sorts of first reaction were searched. On a layer those were up to three sorts at what is left of the surface, and one attack on the inhibitor.", "known_errors": "Such calculations failed our test of whether they predict a measured selectivity. A kinetic rule, which we fixed beforehand, turned their energies into a call of growth on one surface, on the other, or with no selectivity. It was right for 22 of 50 published cases (44%), where always saying “no selectivity” is right for 25. Of the 25 selective cases it got 6 and had 3 backwards, and it called 9 of the other 25 selective. Where all the functionals agreed it was right for 19 of 38. On 24 further cases it got 11, as does that same guess. This tests the slabs, the energies and that rule together, and says nothing of any one energy's accuracy. The simpler comparisons of rates that are given here weren't tested themselves, and neither they nor the methods' agreement should be read as a forecast of whether or where a film grows. Each surface is one small, ideal patch, which is taken to stay as it is. A rate is that of the most reactive site that was found, however scarce, so a face with few such sites can seem as reactive as one with many. Steps, grain boundaries, dirt, later reactions, the precursor's decomposition in the gas and the growth of nuclei are left out, so a ratio of first steps' rates isn't a film's selectivity. This method's transition states missed our check against measurements: r²SCAN+rVV10 put 18 of 19, mostly of small molecules on silicon and metals, lower against the gas than experiments do, and was off by 0.38 eV on average (76% of their mean size, or 3.7 decades in a rate at 250 °C), and rev-vdW-DF2 by 0.30 eV (59%). A second check judged r²SCAN+rVV10's mean errors by pass marks that we fixed beforehand. Its measurements are mostly of small molecules, and its desorptions mostly of weakly bound ones, near 200 K. The 55 free-energy barriers to desorption from metals were 22% off, mostly too high, which passes, but is no better than guessing one value for all (rev-vdW-DF2 was 30% off, mostly too low, and misses). Without Au and Ag r²SCAN+rVV10's error is 32%, which would miss. The 31 on bare oxides and graphite were 18% off, which passes (rev-vdW-DF2 was 29% off, and misses). The 20 prefactors of desorption were 1.5 decades off, mostly too high, which only just passes, but is no better than guessing one value for all. The 16 free-energy barriers to a first reaction on metals were 26% off, mostly too low, which misses (rev-vdW-DF2 was 26% off, mostly too low, and misses). The 14 free-energy barriers to a layer's decomposition on metals were 51% off, mostly too high, which misses, and is no better than guessing one value for all (rev-vdW-DF2 was 50% off, and misses). The worst was four times too high, in a perfect layer that left its fragments no free site, and 3 more layers gave no value. The 10 chances that a precursor reacts at a collision were 4.2 decades off, too high in 8, which misses, and is no better than guessing one value for all (rev-vdW-DF2 was 4.0 decades off, too high in 8, and misses). About half of those references are our estimates from the dose that saturates a face, whereas the calculation is for its best site. The 12 chances that H₂ or CH₄ reacts at a collision with a metal were 1.6 decades off, too high in 12, which passes (rev-vdW-DF2 was 1.0 decades off, too high in 10, and passes). The 43 full layers' densities were 27% off, which misses. On metals the outcome was right for 42 of 43 molecules that react on heating, and 18 of 27 that leave whole, which misses. Another 5 of its slowest cases hadn't ended. No rate was checked for a precursor of Mo, Ru or Hf, on a native oxide, or for any precursor on a layer. The SiO₂ slab isn't in its lowest form. The values here count from the slab as it was prepared, unless they say otherwise.", "definitions": "Energies are electronic ones, in eV, with no zero-point term. A binding energy, a top and a reaction energy count from the surface and the molecule apart, and are negative where they lie lower. A reaction's top is its highest saddle, or what stands in for one, and its products may lie higher still. Its barrier is that top above the whole molecule's bound state, as it's given. No barrier was searched between that state and the gas or a path's start, so the desorption barrier is taken as the binding's size. A reaction's values are those of the site where its path was followed, and its product may lie lower at another. A table of the fastest reaction's rates takes each method's own fastest at each temperature. But on a layer each reaction's way in from the gas was followed too, and gives the top where it's the harder step. A layer's loss counts from the intact layer, with any co-reactant apart. It's that of one of the better-held molecules, so a weaker one may go sooner, and the last ones later. A method that has no value for it is given r²SCAN+rVV10's in the fates. Those and the uptakes are a freshly dosed layer's, before any co-reactant. A star marks what is bound to the surface, and ·H a molecule or ligand that has taken up a hydrogen.", "rates": {"about": "Rates are by transition-state theory, from each named method's energies on r²SCAN+rVV10's structures, with a value for each temperature. The spread is the range of the methods' logarithms. rev-vdW-DF2 and optB88-vdW are close kin, so their agreement shows little. Gases are ideal, with their translation, rigid rotation, symmetry number and spin. Calculated vibrations are r²SCAN+rVV10's harmonic ones, of the whole molecule and of the surface's light atoms that it engages. A small imaginary one counts as real, and any under 50 cm⁻¹ is raised to that. Vibrations from the clean face are r²SCAN+rVV10's harmonic ones for the same sort of state without the inhibitor, so they leave out any entropy that crowding takes. Estimated vibrations come from a rule of ours, which turns a gas's rigid motions into soft vibrations and is fitted to calculated ones, so their prefactors are only typical ones. On 919 calculated states, most of them outside that fit, it misses the free energy's thermal part by 12% on average (about 13-fold in a rate at 280 °C), and by far more with bulky ligands, so it's shifted to match a like calculated state where there is one. Where a large freed ligand's level on a layer has only an estimate, that is corrected by its mean miss on the clean faces for which we calculated the vibrations. Every site is taken to cover 0.2 nm², to match the calculated one, to ignore its neighbours and to trap each molecule that strikes it while it's empty. Desorption follows from that by detailed balance. “At once” marks a constant over kT/h, about 10¹³ s⁻¹, where this theory fails and no spread is given. A reaction's rate is how fast an unreacted site is converted for good, if that were its only reaction. A product can fall back until its by-product leaves, or until a further step uses it up, which is assumed to take a second. Only the time that a site spends unreacted is counted, so a rate can exceed that step's. A layer's group that leaves as a molecule counts as lost only once it's in the gas. An H atom that splits off an arriving molecule on a metal is assumed not to return. The rate includes the wait for a molecule, so it can't exceed the collisions, and methods that all reach that limit may still differ on the barrier. Tunnelling, other conformers and a weakly bound molecule's free gliding are left out, so the spread isn't the whole error. These are single steps on an ideal face, and not rates of growth.", "celsius": [150, 250, 350], "pressures_Pa": {"precursor": 10, "inhibitor": 100, "co-reactant": 100}}, "surfaces": {"Ru(0001)": {"is": "bare Ru(0001)", "work_function_eV": {"r²SCAN+rVV10": 5.14}}, "SiO₂": {"is": "amorphous SiO₂ with 4.1 OH per nm²", "note": "This is one patch of 1.5 nm² of one glass, whose sites differ from each other and from other patches'. It has strained small rings, and hollows about 5 Å deep.", "slab's_band_edges_from_the_vacuum_eV": {"r²SCAN+rVV10": {"highest_filled": -8.15, "lowest_empty": -1.93}, "HSE06-D3(BJ)": {"highest_filled": -9.09, "lowest_empty": -1.75}}}}, "precursor_on_the_clean_surfaces": {"Ru(0001)": {"cell": "1.57 nm², 100 atoms before the gas, 3×3 k-points and 570 eV", "doubts": ["Some of these results are doubtful; see the notes after them."], "whole_molecule": {"held_by": "2 bonds between its Ir and the face's Ru, 4 bonds between its O and the face's Ru and 3 bonds between its C and the face's Ru", "shortest_distances_Å": {"its Ir to the face's Ru": 2.57, "its O to the face's Ru": 2.08, "its C to the face's Ru": 2.2}, "its_most_stretched_bond": "Ir–O, by 108%", "bader_charge_of_the_bound_molecule_e": -1.2, "binding_energy_eV": {"r²SCAN+rVV10": -4.49, "rev-vdW-DF2": -3.48, "optB88-vdW": -3.34, "spread": "1.15 eV (26%)"}, "vibrations": "calculated", "desorption": {"log10_prefactor_per_second_at_250_C": 22.9, "log10_rate_constant_per_second": {"r²SCAN+rVV10": [-32.6, -21.9, -14.8], "rev-vdW-DF2": [-20.6, -12.3, -6.6], "optB88-vdW": [-18.9, -10.9, -5.5], "spread": [13.7, 11.0, 9.3]}}}, "fastest_reaction_by_r²SCAN+rVV10_at_250_C": {"equation": "Ir(acac)₃ → C₁₅H₂₀IrO₆* + H*, by C–H scission", "doubts": ["Some of these results are doubtful; see the notes after them."], "sort": "scission of one of its C–H bonds", "lengths_at_its_top_Å": {"C–H, parting": 1.41}, "bader_charge_of_the_gas's_atoms_at_its_end_e": -1.47, "vibrations": "calculated", "log10_prefactor_per_second_at_250_C": 13.2, "notes_on_the_results": {"doubts": ["By r²SCAN+rVV10 at 250 °C its H could return within a second, so its rate holds only if that H is carried off.", "Its reaction energy is that of a lower form of the product, to which no way was calculated."]}}, "other_reactions": [{"equation": "Ir(acac)₃ → Ir(acac)₂* + acac*", "no_result": "DFT followed it, but its top, its product or its rate was unsound, so its values are left out. As calculated it wasn't clearly faster than those that are given, though it might be."}], "notes_on_the_results": {"doubts": ["The bound molecule comes within 2.8 Å of its periodic image, so its energy includes that contact.", "The bound molecule has a bond far longer than in the gas (Ir–O, by 108%), so it's only loosely called whole. Its binding, and the barriers that count from it, are those of a molecule that has already opened or partly come apart."]}}, "SiO₂": "It isn't given here."}, "inhibitor_on_the_clean_surfaces": {"Ru(0001)": {"cell": "1.01 nm², 64 atoms before the gas, 3×3 k-points and 510 eV", "whole_molecule": {"held_by": "1 bond between its N and the face's Ru", "shortest_distances_Å": {"its N to the face's Ru": 2.35}, "its_most_stretched_bond": "Si–N, by 5%", "bader_charge_of_the_bound_molecule_e": 0.03, "binding_energy_eV": {"r²SCAN+rVV10": -1.45, "rev-vdW-DF2": -1.1, "optB88-vdW": -1.15, "spread": "0.35 eV (24%)"}, "vibrations": "calculated", "desorption": {"log10_prefactor_per_second_at_250_C": 18.7, "log10_rate_constant_per_second": {"r²SCAN+rVV10": [1.7, 5.0, 7.2], "rev-vdW-DF2": [5.9, 8.4, 10.0], "optB88-vdW": [5.3, 7.9, 9.6], "spread": [4.2, 3.4, 2.8]}}}, "fastest_reaction_by_r²SCAN+rVV10_at_250_C": {"equation": "SiMe₃(NMe₂) → C₅H₁₄NSi* + H*, by C–H scission", "doubts": ["Some of these results are doubtful; see the notes after them."], "sort": "scission of one of its C–H bonds", "lengths_at_its_top_Å": {"C–H, parting": 1.45}, "bader_charge_of_the_gas's_atoms_at_its_end_e": -0.6, "reaction_energy_eV": {"r²SCAN+rVV10": -2.25, "rev-vdW-DF2": -1.81, "optB88-vdW": -1.68, "spread": "0.57 eV (25%)"}, "vibrations": "calculated", "log10_prefactor_per_second_at_250_C": 12.0, "notes_on_the_results": {"doubts": ["Its reaction energy is that of a lower form of the product, to which no way was calculated."]}}, "other_reactions": [{"equation": "SiMe₃(NMe₂) → SiMe₃* + NMe₂*", "doubts": ["Some of these results are doubtful; see the notes after them."], "r²SCAN+rVV10": {"reaction_energy_eV": -2.14}, "notes_on_the_results": {"doubts": ["No path was found.", "On its path the molecule comes near its periodic image, so the values include that contact.", "Its reaction energy is that of a lower form of the product, to which no way was calculated."]}}]}, "SiO₂": {"whole_molecule": {"held_by": "1 hydrogen bond between its N and the face's H", "shortest_distances_Å": {"its N to the face's H": 1.61}, "its_most_stretched_bond": "Si–N, by 3%", "bader_charge_of_the_bound_molecule_e": 0.12, "binding_energy_eV": {"r²SCAN+rVV10": -1.08, "rev-vdW-DF2": -1.06, "optB88-vdW": -1.3, "HSE06-D3(BJ)": -1.18, "ωB97M-V": -1.06, "spread": "0.24 eV (22%)"}, "vibrations": "calculated", "desorption": {"log10_prefactor_per_second_at_250_C": 18.4, "log10_rate_constant_per_second": {"r²SCAN+rVV10": [6.5, 8.8, 10.3], "rev-vdW-DF2": [6.8, 9.0, 10.5], "optB88-vdW": [4.0, 6.7, 8.6], "HSE06-D3(BJ)": [5.4, 7.9, 9.6], "ωB97M-V": [6.9, 9.1, 10.6], "spread": [2.9, 2.4, 2.0]}}}, "fastest_reaction_by_r²SCAN+rVV10_at_250_C": {"equation": "O–H* + SiMe₃(NMe₂) → O–SiMe₃* + HNMe₂", "doubts": ["Some of these results are doubtful; see the notes after them."], "sort": "exchange of its NMe₂ with the face's O–H", "lengths_at_its_top_Å": {"O–H, parting": 2.16, "H–N, forming": 1.02, "Si–O, forming": 1.93}, "reaction_energy_with_the_by_product_in_the_gas_eV": {"r²SCAN+rVV10": -0.99, "rev-vdW-DF2": -0.92, "optB88-vdW": -1.02, "HSE06-D3(BJ)": -1.01, "ωB97M-V": -1.0, "spread": "0.10 eV (10%)"}, "desorption_barrier_of_the_by_product_eV": {"r²SCAN+rVV10": 0.51, "rev-vdW-DF2": 0.47, "optB88-vdW": 0.66, "HSE06-D3(BJ)": 0.54, "ωB97M-V": 0.54, "spread": "0.19 eV (37%)"}, "vibrations": "calculated", "log10_prefactor_per_second_at_250_C": 12.1, "notes_on_the_results": {"doubts": ["An approximate top stands in for its transition state, so its rate is rough.", "Its top is a saddle that a separate search of ours found, and wasn't converged again here."]}}}}, "inhibitor_layers": {"Ru(0001)": {"form": "a layer of SiC₅H₁₄N from SiMe₃(NMe₂), held by C–Ru and N–Ru bonds (SiMe₃(NMe₂) → SiC₅H₁₄N* + ½ H₂)", "molecules_in_the_cell": 3, "molecules_per_nm2": 1.9, "height_Å": 5.4, "bonds_to_the_face": {"C–Ru": {"for_each_molecule": 3.0, "mean_Å": 2.33}, "N–Ru": {"for_each_molecule": 1.0, "mean_Å": 2.34}}, "share_of_the_face_hidden_from_above": 0.8, "widest_opening_from_above_Å": 1.8, "widest_opening_with_one_missing_Å": 7.6, "energy_of_adding_the_first_eV": {"r²SCAN+rVV10": -1.65, "rev-vdW-DF2": -1.35, "optB88-vdW": -1.29, "spread": "0.36 eV (22%)"}, "loss_by_heat": {"equation": "C₅H₁₄NSi* → CH₂* + C₄H₁₂NSi*", "doubts": ["Only the scission of one of each molecule's Si–C bonds was searched. Its other bonds may part far sooner.", "Some of these results are doubtful; see the notes after them."], "reaction_energy_eV": {"r²SCAN+rVV10": -0.73, "rev-vdW-DF2": -0.68, "optB88-vdW": -0.59, "spread": "0.14 eV (19%)"}, "vibrations": "calculated and estimated", "log10_rate_of_crossing_its_top_per_molecule_per_second": {"r²SCAN+rVV10": [10.1, 10.6, 11.0], "rev-vdW-DF2": [10.3, 10.8, 11.1], "optB88-vdW": [9.4, 10.1, 10.5], "spread": [0.9, 0.7, 0.6]}, "notes_on_the_results": {"doubts": ["By r²SCAN+rVV10 at 250 °C its product mostly falls back, so its rate of crossing is an upper limit on its decomposing by this path.", "Another proposed path, which might be lower, came to nothing in DFT.", "In C₅H₁₄NSi* → CH₂* + C₄H₁₂NSi* nothing was followed to the gas. Its products were reached by no joined path, and may still lie far above their lowest places. So the molecule may decompose nearly as fast as it crosses that top.", "Its reaction energy is that of a lower form of the product, to which no way was calculated."]}}, "loss_by_H₂": {"equation": "C₅H₁₄NSi* + H₂ → SiMe₃(NMe₂) + H*", "doubts": ["Some of these results are doubtful; see the notes after them."], "reaction_energy_with_the_by_product_in_the_gas_eV": {"r²SCAN+rVV10": 0.61, "rev-vdW-DF2": 0.45, "optB88-vdW": 0.54, "spread": "0.16 eV (26%)"}, "vibrations": "calculated", "log10_rate_per_molecule_per_second": {"r²SCAN+rVV10": [-1.6, 2.5, 4.5], "rev-vdW-DF2": [1.6, 3.6, 3.9], "optB88-vdW": [2.0, 3.4, 3.5], "spread": [3.6, 1.1, 1.0]}, "notes_on_the_results": {"doubts": ["Its path passes through a minimum at -1.14 eV in r²SCAN+rVV10, and its rate includes the wait there, with another state's vibrations standing in for that minimum's.", "This is of H₂'s binding. The face has rearranged under the bound molecule, in that 2 of its Ru–C and 1 of its Ru–H bonds parted. The binding includes that, and no barrier to it was searched for.", "This is of H₂'s binding. The bound molecule has a bond far longer than in the gas (H–H, by 31%), so it's only loosely called whole.", "The layer is crowded, in that its weakest molecule gains 0.4 eV less than a lone one in r²SCAN+rVV10. Any one molecule's loss can relieve that, so a fast loss may only thin the layer."]}}}, "SiO₂": {"form": "a layer of SiC₃H₉ from SiMe₃(NMe₂), held by Si–O bonds, in place of some of the face's H (SiMe₃(NMe₂) + H* → SiC₃H₉* + C₂H₇N)", "molecules_in_the_cell": 4, "molecules_per_nm2": 2.8, "height_Å": 3.1, "bonds_to_the_face": {"Si–O": {"for_each_molecule": 1.0, "mean_Å": 1.67}}, "share_of_the_face_hidden_from_above": 0.79, "widest_opening_from_above_Å": 3.2, "widest_opening_with_one_missing_Å": 5.1, "face's_protons_left_in_the_cell": {"O–H": 2}, "energy_of_adding_the_first_eV": {"r²SCAN+rVV10": -1.06, "rev-vdW-DF2": -0.97, "optB88-vdW": -1.11, "HSE06-D3(BJ)": -1.12, "ωB97M-V": -1.06, "spread": "0.15 eV (14%)"}, "loss_by_heat": {"equation": "C₃H₉OSi* + H* → C₃H₁₀OSi", "doubts": ["Some of these results are doubtful; see the notes after them."], "reaction_energy_with_the_by_product_in_the_gas_eV": {"r²SCAN+rVV10": 2.16, "rev-vdW-DF2": 1.95, "optB88-vdW": 2.21, "HSE06-D3(BJ)": 2.31, "ωB97M-V": 2.17, "spread": "0.36 eV (17%)"}, "vibrations": "calculated and estimated", "log10_rate_per_molecule_per_second": {"r²SCAN+rVV10": [-5.6, -1.4, 1.1], "rev-vdW-DF2": [-3.7, -0.4, 1.9], "optB88-vdW": [-6.0, -1.5, 1.2], "HSE06-D3(BJ)": [-7.2, -2.5, 0.2], "ωB97M-V": [-5.7, -1.7, 0.8], "spread": [3.5, 2.1, 1.7]}, "notes_on_the_results": {"doubts": ["Its top has no imaginary vibration among the atoms that were moved, so it's very flat, or needs more of the face to move.", "A path with a saddle 0.28 eV lower was passed over, for its poorer product or its other stages.", "The step C₃H₉OSi* + H* → C₃H₁₀OSi uses up a cell's 2 remaining acidic H, so by itself it can take at most 2 of its 4 molecules, and only thins the layer.", "The layer is crowded, in that its weakest molecule gains 0.4 eV less than a lone one in r²SCAN+rVV10. Any one molecule's loss can relieve that, so a fast loss may only thin the layer."]}}, "loss_by_H₂": {"equation": "C₃H₉Si* + H₂ → C₃H₁₀Si + H*", "doubts": ["Some of these results are doubtful; see the notes after them."], "reaction_energy_with_the_by_product_in_the_gas_eV": {"rev-vdW-DF2": 1.13, "optB88-vdW": 1.4, "HSE06-D3(BJ)": 1.21, "ωB97M-V": 1.29}, "vibrations": "calculated", "log10_rate_per_molecule_per_second": {"rev-vdW-DF2": [-24.9, -19.4, -15.7], "optB88-vdW": [-25.6, -20.0, -16.1], "HSE06-D3(BJ)": [-25.7, -16.2], "ωB97M-V": [-27.4, -21.4, -17.4]}, "notes_on_the_results": {"doubts": ["The layer is crowded, in that its weakest molecule gains 0.4 eV less than a lone one in r²SCAN+rVV10. Any one molecule's loss can relieve that, so a fast loss may only thin the layer."]}}}}, "precursor_on_a_full_layer": {"SiO₂": {"note": "These take the layer as given, though r²SCAN+rVV10 doesn't show it to stay at 350 °C.", "doubts": ["Some of these results are doubtful; see the notes after them."], "whole_molecule": {"held_by": "no bond or hydrogen bond, going by distances", "shortest_distances_Å": {"its O to an inhibitor's H": 2.37}, "height_of_its_Ir_above_the_undisturbed_layer's_highest_heavy_atom_Å": 2.5, "bader_charge_of_the_bound_molecule_e": 0.01, "binding_energy_eV": {"r²SCAN+rVV10": -0.85, "rev-vdW-DF2": -0.79, "optB88-vdW": -1.24, "HSE06-D3(BJ)": -0.97, "ωB97M-V": -1.01, "spread": "0.45 eV (53%)"}, "vibrations": "estimated", "desorption": {"log10_prefactor_per_second_at_250_C": 18.9, "log10_rate_constant_per_second": {"r²SCAN+rVV10": [10.1, 11.8, 12.9], "rev-vdW-DF2": [10.8, 12.4, "at once"], "optB88-vdW": [5.4, 8.0, 9.7], "HSE06-D3(BJ)": [8.7, 10.7, 12.0], "ωB97M-V": [8.2, 10.3, 11.7], "spread": [5.4, 4.4, null]}}}, "notes_on_the_results": {"doubts": ["The bound precursor comes within 2.8 Å of its periodic image, so its energy includes that contact."]}}}, "precursor_on_a_layer_with_one_molecule_missing": {"Ru(0001)": {"note": "These take the layer as given, though r²SCAN+rVV10 doesn't show it to stay at 150 or 250 or 350 °C.", "cell": "1.57 nm², with 142 atoms in the slab and its layer, 2×2 k-points and a cutoff of 570 eV", "not_searched": ["No further reaction was searched, since in the learned potential the precursor reacts freely with the face itself."], "whole_molecule": {"held_by": "bonding of its C to the face's Ru, bonding of its H to the face's Ru and bonding of its O to the face's Ru", "shortest_distances_Å": {"its H to the face's Ru": 1.85, "its C to the face's Ru": 2.16}, "height_of_its_Ir_above_the_undisturbed_layer's_highest_heavy_atom_Å": -0.7, "bader_charge_of_the_bound_molecule_e": -0.7, "binding_energy_eV": {"r²SCAN+rVV10": -1.45, "rev-vdW-DF2": -0.81, "optB88-vdW": -1.04, "spread": "0.64 eV (44%)"}, "vibrations": "estimated", "desorption": {"log10_prefactor_per_second_at_250_C": 22.8, "log10_rate_constant_per_second": {"r²SCAN+rVV10": [3.1, 6.9, 9.4], "rev-vdW-DF2": [10.8, "at once", "at once"], "optB88-vdW": [8.1, 10.9, 12.8], "spread": [7.7, null, null]}}}, "fastest_reaction_by_r²SCAN+rVV10_at_250_C": {"equation": "Ir(acac)₃ → C₁₅H₂₀IrO₆* + H*, by C–H scission", "doubts": ["Some of these results are doubtful; see the notes after them."], "sort": "scission of one of its C–H bonds", "lengths_at_its_top_Å": {"C–H, parting": 1.43}, "reaction_energy_eV": {"r²SCAN+rVV10": -1.78, "rev-vdW-DF2": -1.15, "optB88-vdW": -1.41, "spread": "0.63 eV (35%)"}, "vibrations": "from the clean face and estimated", "log10_prefactor_per_second_at_250_C": 13.1, "notes_on_the_results": {"doubts": ["By r²SCAN+rVV10 at 250 °C its H could return within a second, so its rate holds only if that H is carried off."]}}}, "SiO₂": {"note": "These take the layer as given, though r²SCAN+rVV10 doesn't show it to stay at 350 °C.", "whole_molecule": {"held_by": "no bond or hydrogen bond, going by distances", "shortest_distances_Å": {"its C to an inhibitor's H": 2.62}, "height_of_its_Ir_above_the_undisturbed_layer's_highest_heavy_atom_Å": 2.2, "bader_charge_of_the_bound_molecule_e": 0.01, "binding_energy_eV": {"r²SCAN+rVV10": -0.8, "rev-vdW-DF2": -0.69, "optB88-vdW": -1.14, "HSE06-D3(BJ)": -0.9, "ωB97M-V": -0.93, "spread": "0.45 eV (56%)"}, "vibrations": "estimated", "desorption": {"log10_prefactor_per_second_at_250_C": 18.9, "log10_rate_constant_per_second": {"r²SCAN+rVV10": [10.7, 12.3, "at once"], "rev-vdW-DF2": [12.0, "at once", "at once"], "optB88-vdW": [6.6, 9.0, 10.6], "HSE06-D3(BJ)": [9.5, 11.4, 12.5], "ωB97M-V": [9.2, 11.0, 12.3], "spread": [5.4, null, null]}}}, "other_reactions": [{"equation": "O–[C₃H₉Si]* + Ir(acac)₃ → O–Ir(acac)₂* + [C₃H₉Si]acac, where the inhibitor's group is in square brackets", "doubts": ["Its way in between the inhibitors wasn't followed all the way from the gas, and may have a higher point."], "r²SCAN+rVV10": {"reaction_energy_with_the_by_product_in_the_gas_eV": 2.37}}]}}, "comparison": {"about": "These are calculated steps on ideal slabs, and no forecast of whether or where a film grows, even where the methods agree. A rule that we built on such steps called 22 of 50 published cases of selective deposition rightly (44%), where always saying “no selectivity” gets 25. What follows comes from the same states as the rates above. The precursor's uptake is how often an empty site gains it for at least a second. Where the bound molecule stays that long, every collision is assumed to count, less any that a calculated saddle before that state turns back. Otherwise it's the collisions times the chance of its likeliest reaction that leaves its central atom there. It has a range where a product can fall back or carry that atom off, or where the whole molecule, if it ignored its neighbours, would fill most sites but leaves within a second, as the further step that uses that state up takes a second or no time. Where r²SCAN+rVV10 has a by-product leave within that second, its calculated exit is the further step, and gives no range. By our own criterion the inhibitor stays where a lone molecule takes the layer's form within 100 s at 100 Pa, and then can't return to the gas within a second. A form that loses an H to a metal, or an acidic one to a bare metallic nitride's N or a metal's adsorbed O (whose hop to the metal is assumed), stays instead unless it's over 0.2 eV uphill in free energy, with that H adsorbed or gone as H₂ at 0.1 Pa, and always where we lack the H's energy. The layer is then taken to be complete, unless heat removes one of its molecules, or takes one over the top of a scission on a metal (other than a β hydrogen's), within a second, which may only thin it, and the precursor then has no rate. Nor has it where a form that wouldn't last crosses such a top, or loses one of two fragments other than H, sooner than it returns to the gas. Otherwise, where no form stays the surface is taken to be clean, though a few molecules may still break there, and where only another form does, whose layer wasn't calculated, the precursor has no rate. A layer is full by our own cut-off on what a further molecule gains, and a missing molecule's site is as it was before the inhibitor came. Further bonds, cross-links and reactions of a molecule's leftover ligands are left out, and only a few sorts of loss were searched. A form that has given off a by-product is assumed not to return, though on a hydroxylated oxide it might, by taking a neighbouring OH's proton.", "the_inhibitor's_fate": {"Ru(0001)": {"note": "These leave out a possible way of decomposing, which wasn't searched.", "r²SCAN+rVV10": ["thins or decomposes", "thins or decomposes", "thins or decomposes"], "rev-vdW-DF2": ["thins or decomposes", "thins or decomposes", "thins or decomposes"], "optB88-vdW": ["thins or decomposes", "thins or decomposes", "thins or decomposes"]}, "SiO₂": {"r²SCAN+rVV10": ["stays", "stays", "is thinned by heat"], "rev-vdW-DF2": ["stays", "stays", "is thinned by heat"], "optB88-vdW": ["stays", "stays", "is thinned by heat"], "HSE06-D3(BJ)": ["stays", "stays", "is thinned by heat"], "ωB97M-V": ["stays", "stays", "is thinned by heat"]}}, "at_250_C": {"the inhibitor": "By r²SCAN+rVV10, on Ru(0001) the inhibitor thins or decomposes, and on SiO₂ it stays. On Ru(0001) heat breaks up a better-held molecule of the layer in very roughly 10^-11 s (C₅H₁₄NSi* → CH₂* + C₄H₁₂NSi*, -0.7 eV), though its fragments may rejoin. What that leaves can differ from the calculated gap. On Ru(0001) H₂ removes a better-held molecule of the layer in about 10^-3 s (C₅H₁₄NSi* + H₂ → SiMe₃(NMe₂) + H*, +0.6 eV), which may only thin it, as it's crowded. What that leaves can differ from the calculated gap. On SiO₂ the inhibitor's own barrier is rough, as its top is no saddle. On SiO₂ heat removes a better-held molecule of the layer in very roughly 10^1 s (C₃H₉OSi* + H* → C₃H₁₀OSi, +2.2 eV), but that uses up the acidic H, and so only thins it. What that leaves can differ from the calculated gap. On SiO₂ one more molecule would still lower the free energy, by about 0.5 eV. On SiO₂ our full layer is denser than most measured trimethylsilyl layers on silica, so a real one may block far less."}}}